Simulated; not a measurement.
{"material": "amorphous Sb₃₀Ge₉Se₆₁", "nominal_atomic_percent": {"Ge": 9.0, "Sb": 30.0, "Se": 61.0}, "how_its_cells_were_made": "A learned potential (a NEP) cooled 6 melts of about 100 atoms (starting temperature 1200 K) at 0.7 K/ps, under 0.3 GPa, and another, PET-MAD, annealed them. VASP, in r²SCAN+rVV10 without spin, then relaxed each glass's atoms and volume at 0 K. The melts were cooled under a load, which was chosen to bring six trial glasses near their measured densities. So fast a quench leaves more disorder than a real glass has, and the composition may really crystallise or unmix.", "cell": "Number 6 of 6. One cell's values scatter about the glass's.", "atoms_in_the_cell": {"Ge": 9, "Sb": 30, "Se": 61}, "structure": {"method": "A learned potential's quench, last relaxed in r²SCAN+rVV10 by our DFT code.", "cubic_cell_side_angstrom": 14.509, "positions_angstrom": {"Ge": [[11.37, 0.99, 6.34], [8.78, 5.99, 10.7], [3.14, 11.16, 4.56], [1.23, 1.0, 0.49], [1.09, 6.36, 9.42], [6.33, 11.18, 9.08], [7.51, 11.63, 0.24], [10.94, 11.85, 6.99], [8.08, 3.35, 9.35]], "Sb": [[13.43, 4.52, 0.52], [13.72, 1.99, 1.94], [7.0, 0.32, 2.17], [10.88, 1.42, 12.97], [3.14, 12.68, 8.77], [11.64, 4.08, 9.63], [13.53, 5.93, 6.34], [2.59, 12.43, 1.11], [4.51, 3.14, 7.52], [10.11, 2.61, 2.2], [5.34, 7.9, 9.63], [2.87, 3.03, 3.44], [1.8, 7.45, 13.14], [7.12, 8.78, 13.05], [6.32, 10.31, 3.51], [5.17, 6.17, 0.36], [3.05, 6.81, 6.5], [4.31, 2.01, 12.9], [1.22, 7.09, 2.81], [13.99, 9.82, 1.2], [7.76, 13.85, 11.39], [11.95, 9.67, 3.34], [10.17, 6.32, 3.95], [0.61, 11.49, 11.64], [12.11, 9.24, 12.1], [13.88, 10.37, 8.04], [7.85, 3.21, 5.18], [1.99, 1.37, 10.24], [0.13, 0.28, 5.67], [9.19, 8.45, 7.01]], "Se": [[13.34, 6.84, 8.8], [2.37, 10.93, 6.72], [10.16, 8.2, 2.17], [12.99, 7.94, 14.19], [4.85, 2.26, 4.91], [8.44, 12.6, 2.19], [7.11, 4.38, 11.27], [5.06, 12.51, 4.12], [0.04, 12.59, 9.36], [4.34, 6.89, 12.5], [1.78, 2.49, 13.23], [12.27, 0.19, 4.33], [0.5, 7.87, 5.55], [3.9, 3.21, 10.57], [5.72, 10.2, 0.97], [1.62, 4.82, 7.65], [11.38, 10.49, 8.89], [2.53, 8.2, 9.02], [0.92, 5.53, 11.62], [13.09, 11.86, 5.99], [8.39, 1.71, 0.48], [9.94, 13.96, 7.48], [0.48, 13.33, 14.43], [9.96, 13.51, 12.64], [12.04, 11.46, 1.5], [3.28, 0.4, 1.6], [14.38, 9.09, 10.82], [3.27, 13.97, 11.35], [13.46, 3.08, 11.32], [6.2, 13.02, 13.34], [5.33, 3.62, 0.21], [8.41, 11.63, 10.14], [8.32, 0.75, 4.36], [8.98, 5.38, 8.38], [4.82, 10.29, 10.69], [8.19, 8.27, 10.64], [0.83, 2.77, 5.0], [9.16, 10.23, 13.83], [13.34, 1.36, 7.65], [9.96, 2.02, 9.93], [10.45, 3.17, 6.06], [10.89, 5.59, 11.65], [2.59, 0.51, 7.72], [7.98, 7.08, 5.16], [5.64, 13.11, 8.03], [12.73, 11.69, 12.62], [9.27, 10.74, 5.69], [10.86, 4.46, 0.53], [6.82, 1.89, 8.03], [11.58, 7.76, 5.89], [6.27, 9.31, 7.55], [3.19, 5.61, 3.94], [4.0, 9.04, 3.85], [11.92, 0.54, 0.76], [2.03, 5.74, 0.54], [12.89, 0.78, 11.41], [1.28, 11.98, 3.32], [7.72, 6.52, 14.1], [5.4, 5.57, 7.31], [13.6, 5.64, 2.93], [8.15, 4.4, 2.86]]}}, "density": {"method": "The volume that VASP's r²SCAN+rVV10 gave after the learned potential's quench.", "known_error": "It was about 4% under the measured density in 32 chalcogenide glasses and films.", "g_per_cm3": 4.96}, "thermal_conductivity": {"method": "Calculated by the harmonic theory of Allen and Feldman, in r²SCAN+rVV10 without spin, by our plane-wave PAW DFT code. That relaxed the cell's atoms again at its volume, to 0.003 eV/Å, and found its force constants by perturbation theory, at 300 eV and Γ. They were interpolated to 4×4×4 wavevectors, with the long-ranged forces of the Born charges. A mode's diffusivity sums its couplings to the others by the heat flux, and we gave that sum's delta function a Gaussian's standard deviation of 0.34 meV, which is four spacings of the lower half of the modes. The modes have Bose–Einstein statistics, and the structure is frozen at every temperature. Anharmonicity, the long free paths of sound waves, any electrons' heat and a film's interfaces are left out.", "known_error": "It usually reads low, and it failed its check on changes. For about 35 chalcogenide glasses and films at room temperature, it gave a median of about 0.75 of the measured value, and 0.6 to 1.15 for eight in ten. Most bulk selenides read about 0.7, as did Ge₂Sb₂Te₅, the best-measured film, while one laboratory's films and two Te-rich glasses mostly read high. It followed the changes among bulk Ge–Ga–Se glasses, but among like tellurides it did worse than assuming none. Other temperatures are unchecked, and many such glasses soften or crystallise below 600 K.", "at_300_k_w_per_m_k": 0.16, "along_x_y_and_z_at_300_k_w_per_m_k": [0.159, 0.158, 0.163], "by_temperature_w_per_m_k": {"100 K": 0.144, "150 K": 0.153, "200 K": 0.157, "250 K": 0.159, "300 K": 0.16, "400 K": 0.161, "500 K": 0.162, "600 K": 0.162}}, "dielectric_response": {"method": "Perturbation theory in r²SCAN+rVV10 by our DFT code, on one shifted k-point, with the ions' part from the harmonic modes at Γ. One soft mode can dominate that part in a cell.", "known_error": "These weren't checked against measurements, and defect levels in a quenched cell's gap can inflate them. In 99 chalcogenide cells the electronic constant was a median 6% above that of a method in VASP, and the static one 9%.", "electronic_dielectric_constant": 9.41, "static_dielectric_constant": 21.8, "mean_born_charges_e": {"Ge": 2.55, "Sb": 3.02, "Se": -1.86}}, "run_times": ["r²SCAN+rVV10 relaxation, perturbation theory with a field and Allen–Feldman sums in our DFT code (100 atoms): 1,232 s on 16 vCPUs (AMD EPYC)."]}